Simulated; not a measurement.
{"formula": "TaNb2Rh5", "space_group": "Pbam", "property": "electric field gradients and quadrupole couplings", "method": {"name": "r²SCAN", "program": "dft", "known_error": "In our tests on 74 crystals, 83 quadrupole couplings of various elements lay typically 10% from the measured ones, and within 25% four times in five, though small ones can be far off."}, "notes": ["The gradients are for atoms at rest. Vzz is the tensor's principal value of largest size. A coupling is the size of eQVzz/h, for the isotope's tabulated quadrupole moment Q (Stone, IAEA, INDC(NDS)-0833, 2021). A site's number counts its element's sites in the structure's order.", "Spin–orbit coupling is left out, which can move the gradients at and beside Ta. In our tests it moved some heavy elements' by next to nothing, and Bi's in Bi₂Se₃ by over half."], "caution": "Some of these results are doubtful; see the notes after them.", "structure": {"cell": {"a": 5.561, "b": 11.068, "c": 3.961}, "sites": [["Ta", "2a", 0, 0, 0], ["Nb", "4h", 0.1952, 0.3588, 0.5], ["Rh", "2c", 0, 0.5, 0], ["Rh", "4g", 0.0348, 0.7538, 0], ["Rh", "4h", 0.2201, 0.1154, 0.5]], "relaxed_in": "r²SCAN", "starting_structure": "a calculated one from the Alexandria database"}, "values": {"sites": {"Ta": {"Vzz_1e21_V_per_m2": 6.71, "asymmetry": 0.83, "isotope": "181Ta", "quadrupole_coupling_size_MHz": 515, "highest_NQR_line_MHz": 102}, "Nb": {"Vzz_1e21_V_per_m2": -0.87, "asymmetry": 0.67, "Vzz_axis": "at 54° to its shortest bond (to Rh)", "isotope": "93Nb", "quadrupole_coupling_size_MHz": 6.73, "highest_NQR_line_MHz": 1.08}, "Rh1": {"Vzz_1e21_V_per_m2": -1.85, "asymmetry": 0.54}, "Rh2": {"Vzz_1e21_V_per_m2": 2.33, "asymmetry": 0.89}, "Rh3": {"Vzz_1e21_V_per_m2": -1.9, "asymmetry": 0.61}}}, "ground_state": {"method": "r²SCAN", "program": "dft", "energy_above_hull_meV_per_atom": 46, "magnetic_order": "none"}, "notes_on_the_results": {"notes": ["At Nb, a coarser mesh of k-points changes the gradient by 7%.", "By Löwdin's projections, Nb's d orbitals hold 4.13 electrons, and dxy + dx²−y² − (dxz + dyz)/2 − dz² is +0.04, with z along the axis of Vzz. These counts move charge from anions to cations, so they compare only between sites with like neighbours, and to about 0.03 electron. A positive imbalance makes Vzz more positive, but uneven p orbitals, which aren't counted, often outweigh it.", "At Ta, Rh1, Rh2 and Rh3, a coarser mesh of k-points may change the gradient by up to a quarter, or by 0.04 × 10²¹ V/m² where it is small.", "Where the asymmetry is near 1, Vzz's sign and axis say little."]}, "run_times": {"this_property": ["r²SCAN single point with electric field gradients, 2 runs (16 atoms): 24 s (378 k-points) and 32 s (704 k-points) on 16 vCPUs (Intel Xeon).", "r²SCAN single point (16 atoms, 378 k-points): 33 s on 16 vCPUs (Intel Xeon).", "Together these used 24 vCPU-minutes."]}}